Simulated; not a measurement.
{"film": "amorphous SrTiO₃", "guest": "Sr", "method": "Plane-wave PAW DFT in our DFT code, at Γ, in fixed periodic cells with one added atom of the guest. Many starts were proposed by a learned potential, and r²SCAN found every structure here, with a cutoff of 330 eV, coarse grids and a held total spin. Energies are single points at those structures, with a free spin and the program's search for lower electronic states, in r²SCAN, r²SCAN+rVV10 and PBEsol at 570 eV, and in HSE06 and DD-PBE0 at 510 eV. (The cutoffs are smooth, and the program's warnings quote their upper ends, 10% higher.) Another method may prefer another site, spin or path than r²SCAN's. DD-PBE0 is PBE0 with 1/ε∞ of exact exchange, here 0.26. A full shell with a wide gap was tested for a magnetic state only in r²SCAN. There is no spin–orbit coupling, and no thermal or zero-point term. A cell's highest filled and lowest empty Kohn–Sham levels are given where they lie at the guest, shifted for its images, which can put them outside the gap.", "cells": "The film is modelled by 6 periodic cells, with no surface, which were chosen from 8 for a low energy and a wide gap. First the learned potential PET-MAD-S 1.6 quenched them from the melt at a median rate of about 60 K/ps, with springs to keep hot anions from pairing. r²SCAN, in an earlier build of our DFT code, then aged each by keeping whichever of over 100 local disturbances lowered it, and r²SCAN+rVV10 relaxed it to zero stress. This record uses 2 of them.", "check_against_measurements": "We found no measured energy of solution or charge level to check these against. Ten ions' bonds in silica, two silicate glasses and As₂Se₃ were a mean of 3.7% from those in X-ray absorption, and mostly too long, which missed our mark of 3%. The measured ions have compensating charges nearby, which these lack, and six are in a glass of another composition.", "known_errors": "Cells scatter by a median 0.14 eV, and in 10 trials another seed's first search moved the stablest energy by a mean of 0.15 eV (each about 6% of a typical one), and at worst by 0.65 eV. In cells four times as large, 9 energies at charge +1 moved by a mean of 0.02 eV (about 1%), 16 at +2 by 0.10 eV (2%), and 10 at higher charges by 0.25 eV (5%), and at worst by 0.53 eV. About a tenth of charged sites have a potential that is centred away from the guest, and can be further off. VASP's r²SCAN, at the same structures, differed from 21 energies of solution by a mean of 0.04 eV (1.5%). A search twice as hard found a site over 0.1 eV lower for 16 of 81 charges, and ended that much higher for 3. Real films have rarer and deeper sites, and other defects, than a few small cells do, and their density may differ.", "film_alone": {"atoms_in_a_cell": {"O": 63, "Sr": 21, "Ti": 21}, "density_g_per_cm3": 4.22, "r²SCAN_permittivity_at_Γ_as_a_median_of_three_cells": {"static": 15.32, "optical": 3.8}, "gap_at_Γ_eV": {"r²SCAN": 3.57, "r²SCAN+rVV10": 3.56, "PBEsol": 3.17, "HSE06": 4.8, "DD-PBE0": 5.67}}, "definitions": "An energy of solution is that of moving one atom from its own crystal (fcc Sr, relaxed in each semilocal method on a dense mesh), or from the vacuum, to the lowest site found in a cell. Any electrons go to or from the middle of that method's gap. A real contact sets another Fermi level, and each eV higher adds the charge × 1 eV, so a negative energy needn't mean that the metal dissolves. A charge is the whole cell's, and needn't be the guest's oxidation state. Its images are corrected by Kumagai and Oba's scheme. Charges from 0 to +2 were tried. A learned potential relaxed over 100 starts in a cell, in its voids and its bonds, and at each charge r²SCAN relaxed the lowest few and some others. In cell 1 r²SCAN also started from low sites found there for Ag. In cell 2 r²SCAN also started from low sites found there for Ag. The guest replaces no atom, so a slow reaction with the film could end lower. A charge has values only if r²SCAN leaves no loose electron, hole or spin in the film in at least half of the cells, though the film's own bonds may take up or give a pair of electrons. A level under 0 or over the gap lies in a band. Two of the film's atoms count as bonded up to 0.33 Å over their covalent radii's sum, unless both are Si, Ge, B or P and they share two or more N, O or C neighbours. A bond is listed as broken or made only if their distance also changes by over 0.5 Å, and a metal's contacts with metals, Si or Ge aren't listed.", "stablest_charge_at_mid-gap": {"r²SCAN": "+2", "r²SCAN+rVV10": "+2", "PBEsol": "+2", "HSE06": "+2", "DD-PBE0": "+2"}, "its_mean_energy_of_solution_eV": {"from_its_crystal": {"r²SCAN": -3.97, "r²SCAN+rVV10": -4.22, "PBEsol": -3.69}, "from_the_free_atom": {"r²SCAN": -5.8, "r²SCAN+rVV10": -6.2, "PBEsol": -5.5, "HSE06": -5.43, "DD-PBE0": -5.51}}, "methods_agree_on": {"the_sign_from_its_crystal": true, "the_sign_from_the_free_atom": true}, "by_charge": {"+2": {"mean_from_its_crystal_eV": {"r²SCAN": -3.97, "r²SCAN+rVV10": -4.22, "PBEsol": -3.69}, "mean_from_the_free_atom_eV": {"r²SCAN": -5.8, "r²SCAN+rVV10": -6.2, "PBEsol": -5.5, "HSE06": -5.43, "DD-PBE0": -5.51}, "r²SCAN_lowest_sites": {"cell 1": {"from_its_crystal_eV": -4.35, "charge_correction_in_that_eV": 0.36, "film's_bonds_changed": {"broken": {"Sr–O": 11, "Ti–O": 2}, "made": {"Sr–O": 10, "Ti–O": 2}}, "neighbours_Å": "O 2.50, O 2.51, O 2.52, O 2.54, O 2.62, O 2.62, O 2.68", "guest's_Bader_charge_e": 1.64, "cell's_moment_μB": 0, "atoms_within_3.6_Å_of_the_guest_xyz": "O 2.10 0.20 1.35; O -1.40 -1.30 1.62; O -0.38 -1.46 -2.02; O -2.15 0.78 -1.10; O 1.19 0.70 -2.23; O -1.23 1.69 1.58; O 1.97 -1.58 -0.90; Ti 1.29 -0.97 -2.83; Ti 3.21 -0.72 0.07; Sr -0.62 2.22 -2.61; Sr -3.33 0.09 1.25; O -0.31 -3.58 -0.15"}, "cell 2": {"from_its_crystal_eV": -3.59, "charge_correction_in_that_eV": 0.48, "film's_bonds_changed": {"broken": {"Ti–O": 1}, "made": {"Sr–O": 2}}, "neighbours_Å": "O 2.42, O 2.44, O 2.56, O 2.65, O 2.72, O 2.73, O 2.91, O 2.91, Sr 3.29", "guest's_Bader_charge_e": 1.6, "cell's_moment_μB": 0, "atoms_within_3.6_Å_of_the_guest_xyz": "O -0.03 -0.60 2.34; O 2.37 -0.55 0.07; O -1.81 -1.29 -1.27; O -1.47 1.75 1.34; O -1.77 1.61 -1.29; O 0.78 -2.57 -0.48; O 1.26 0.31 -2.60; O 2.04 1.98 -0.63; Ti 2.68 0.38 -1.45; Sr -3.21 -0.17 0.69; Ti -0.93 1.01 3.05; Sr 0.12 -1.81 -2.89; Ti -1.84 2.97 -0.11; Sr 0.19 2.49 -2.56; Ti 2.61 -2.44 -0.29"}}}}, "charges_with_no_value": {"0": "In r²SCAN an electron lies in the film, away from the guest, in most or all of the cells.", "+1": "In r²SCAN an electron lies in the film, away from the guest, in most or all of the cells."}, "run_times": ["the guest's starting places, by geometry alone, 2 runs: 5 s each on 4 vCPUs (AMD EPYC 9755).", "relaxations with a learned potential, and not DFT, 12 runs (106 atoms): 3 to 21 s each on one shared H100.", "relaxations at each charge, in r²SCAN at the searches' cutoff, in our DFT code, 2 runs (106 atoms): 46 s each on one H100.", "relaxations at each charge, in r²SCAN at the searches' cutoff, in our DFT code, 3 runs (106 atoms): 1 to 142 s each on 4 vCPUs (AMD EPYC 9755).", "single points in r²SCAN, then r²SCAN+rVV10, then PBEsol, with the search for lower states, in our DFT code, 4 runs (105 to 106 atoms): 117 to 244 s each on 8 vCPUs (AMD EPYC, AMD EPYC 9755).", "single points in HSE06, then DD-PBE0, with the search for lower states, in our DFT code, 2 runs (105 atoms): 17 to 21 s each on one H200.", "relaxations of the film with the guest taken out, in r²SCAN at the searches' cutoff, in our DFT code, 2 runs (105 atoms): 108 to 195 s each on 4 vCPUs (AMD EPYC 9755).", "single points in r²SCAN, with the search for lower states, in our DFT code (105 atoms): 105 s on 8 vCPUs (AMD EPYC 9755).", "single points in HSE06, then DD-PBE0, with the search for lower states, in our DFT code, 2 runs (106 atoms): 15 to 17 s each on one H100.", "the free atom in r²SCAN, in our DFT code (1 atoms): 42 s on 8 vCPUs (AMD EPYC).", "the free atom in r²SCAN+rVV10, in our DFT code (1 atoms): 44 s on 8 vCPUs (AMD EPYC).", "the free atom in PBEsol, in our DFT code (1 atoms): 8 s on 8 vCPUs (AMD EPYC).", "the free atom in HSE06, in our DFT code (1 atoms): 36 s on 8 vCPUs (AMD EPYC).", "the free atom in DD-PBE0, in our DFT code (1 atoms): 62 s on 8 vCPUs (AMD EPYC 9755).", "the guest's own crystal, relaxed in r²SCAN, in our DFT code (1 atoms): 41 s on 8 vCPUs (AMD EPYC).", "the guest's own crystal, relaxed in r²SCAN+rVV10, in our DFT code (1 atoms): 44 s on 8 vCPUs (AMD EPYC).", "the guest's own crystal, relaxed in PBEsol, in our DFT code (1 atoms): 12 s on 8 vCPUs (AMD EPYC)."]}